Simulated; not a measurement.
{"formula": "La2NiSi2", "space_group": "C2/m", "property": "orbital make-up of the electronic states", "method": {"name": "r²SCAN, with Löwdin's projections of the states", "program": "our DFT code", "known_error": "In our tests on 61 crystals, our DFT code and VASP agreed within 0.05 eV on a centre and 1 point on a share nine times in ten, but another choice of orbitals often changes a share by 10 to 60% of itself, and typically moves a centre by 0.1 eV, or by 0.3 for an early metal's d and 0.7 for a metal's p."}, "notes": ["Our DFT code projects the states on free atoms' orbitals, made orthogonal by Löwdin's method, and our own script averages over energy, so counts and shares are approximate.", "A shell's centre is the mean energy of the middle 80% of its filled states, over all its element's atoms, and its marks are the means around their 10% and 90% points. Its count includes its share of the bonds, so a formally empty shell has one too.", "Energies are from the Fermi level, and states are counted down to −12 eV, or −17 for La 5d and Si 3p. A shell may have gaps between its marks, so its centre is a mean and needn't be a level. Weight in a distant band can pull a mark far out, and the centre too.", "Densities of states are of both spins, and are converged to about 5%, except beside narrow peaks and in dips. Those at the Fermi level are averaged over about 0.1 eV, so beside a steep edge they take in its tail.", "The rest of the states lies in shells that aren't named, such as most elements' outer s, or in no orbital, as between the atoms. Most metals' empty p shells aren't projected on, so their neighbours' counts and shares take in part of that weight.", "The d shell of La is wide enough to take in part of the neighbours' states, so its weight in the filled states and at the Fermi level can be too high.", "The f shell of La is empty in the free atom, so its count is mixed in from other states, and its weight in the filled states and at the Fermi level depends much on the projection."], "values": {"filled_shells": {"La 5d": {"electrons_per_atom": 2.2, "centre_eV": -2.2, "lower_mark_eV": -6.8, "upper_mark_eV": -0.3}, "La 4f": {"electrons_per_atom": 0.2, "centre_eV": -1.5, "lower_mark_eV": -4.3, "upper_mark_eV": -0.3}, "Ni 3d": {"electrons_per_atom": 8.8, "centre_eV": -1.85, "lower_mark_eV": -2.8, "upper_mark_eV": -0.9}, "Si 3p": {"electrons_per_atom": 3.0, "centre_eV": -2.37, "lower_mark_eV": -5.4, "upper_mark_eV": -0.6}}, "states_at_the_fermi_level_per_eV_per_atom": 0.44, "mean_states_per_eV_per_atom_in_ranges_from_the_fermi_level": {"−1.5 to 0 eV": 0.87, "−0.3 to 0 eV": 0.68, "0 to 0.3 eV": 0.55, "0 to 1.5 eV": 0.58}, "shares_at_the_fermi_level_percent": {"La 5d": 54, "Si 3p": 17, "Ni 3d": 15, "La 4f": 5, "the rest": 9}, "states_at_the_fermi_level_per_eV_per_atom_of_its_element": {"La 5d": 0.59, "La 4f": 0.054, "Ni 3d": 0.33, "Si 3p": 0.18}}, "structure": {"cell": {"a": 11.128, "b": 4.208, "c": 10.84, "beta": 117.8}, "sites": [["La", "4i", 0.1127, 0, 0.4039], ["La", "4i", 0.2881, 0, 0.8577], ["Ni", "4i", 0.4574, 0, 0.1933], ["Si", "4i", 0.0352, 0, 0.9092], ["Si", "4i", 0.4027, 0, 0.3829]], "relaxed_in": "r²SCAN", "starting_structure": "a calculated one from the Alexandria database"}, "ground_state": {"method": "r²SCAN", "program": "our DFT code", "energy_above_hull_meV_per_atom": 25, "magnetic_order": "none"}, "notes_on_the_results": {"notes": ["Within 1.5 eV of the Fermi level the density of states, per eV and atom and averaged over about 0.1 eV, is highest (1.32) at the lower end of that range. Within 1.5 eV of the Fermi level it is lowest (0.27) at +1.25 eV."]}, "run_times": {"this_property": ["Our DFT code, r²SCAN single point with density of states (10 atoms, 9×9×9 k-mesh, 17×17×17 k-mesh for the density of states): 2.1 min on 16 vCPUs (AMD EPYC)."]}}